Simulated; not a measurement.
{"material": "amorphous Ge₂₇Se₂₆Te₂₆S₂₁", "nominal_atomic_percent": {"Ge": 27.0, "S": 21.0, "Se": 26.0, "Te": 26.0}, "how_its_cells_were_made": "A learned potential (a NEP) cooled 6 melts of about 100 atoms (starting temperature 1200 K) at 0.7 K/ps, under 0.3 GPa, and another, PET-MAD, annealed them. VASP, in r²SCAN+rVV10 without spin, then relaxed each glass's atoms and volume at 0 K. The melts were cooled under a load, which was chosen to bring six trial glasses near their measured densities. So fast a quench leaves more disorder than a real glass has, and the composition may really crystallise or unmix.", "cell": "Number 3 of 6. One cell's values scatter about the glass's.", "atoms_in_the_cell": {"Ge": 27, "S": 21, "Se": 26, "Te": 26}, "structure": {"method": "A learned potential's quench, last relaxed in r²SCAN+rVV10 by our DFT code.", "cubic_cell_side_angstrom": 14.682, "positions_angstrom": {"Ge": [[7.17, 6.51, 2.51], [1.22, 13.75, 9.42], [13.78, 1.37, 2.05], [1.44, 7.1, 5.33], [3.14, 4.08, 14.21], [7.23, 1.47, 8.47], [1.54, 1.97, 8.71], [12.7, 2.7, 13.44], [7.11, 12.49, 5.44], [11.79, 5.43, 14.3], [2.74, 1.2, 1.47], [1.85, 4.82, 7.71], [9.94, 13.95, 9.78], [9.91, 5.33, 4.59], [1.0, 11.8, 12.15], [12.03, 2.72, 4.07], [13.76, 9.73, 4.14], [4.72, 8.24, 4.55], [7.46, 9.56, 6.37], [11.27, 4.67, 7.0], [11.59, 8.55, 1.61], [6.24, 14.6, 2.29], [13.48, 11.35, 0.8], [9.87, 11.37, 13.9], [8.66, 7.28, 13.84], [5.53, 3.39, 2.17], [3.03, 10.86, 10.22]], "S": [[9.43, 1.25, 8.87], [13.16, 9.24, 0.18], [13.76, 3.47, 2.8], [10.11, 3.54, 3.26], [6.07, 7.81, 6.31], [11.91, 6.0, 5.29], [3.17, 12.35, 11.9], [12.13, 0.59, 3.35], [7.16, 1.91, 2.47], [11.58, 9.43, 3.65], [10.79, 3.42, 14.36], [3.45, 6.39, 4.66], [2.88, 4.57, 12.05], [6.28, 4.86, 3.69], [3.05, 6.51, 8.32], [6.43, 11.41, 7.26], [0.55, 5.13, 5.9], [2.4, 0.73, 10.36], [13.45, 0.9, 14.56], [9.08, 4.57, 6.51], [14.37, 13.08, 10.91]], "Se": [[10.22, 10.85, 11.68], [3.22, 2.9, 7.35], [4.53, 14.48, 0.64], [11.49, 12.63, 0.49], [3.42, 2.81, 3.07], [1.03, 0.08, 2.64], [11.52, 5.71, 9.12], [1.1, 9.66, 11.07], [0.24, 7.79, 3.41], [0.15, 0.3, 7.72], [8.37, 5.48, 0.74], [0.84, 12.02, 14.47], [2.46, 12.09, 8.28], [5.47, 3.74, 14.52], [12.3, 2.57, 6.43], [14.36, 11.7, 2.96], [0.36, 3.9, 9.36], [1.91, 2.06, 14.12], [7.77, 10.59, 4.2], [10.77, 6.87, 12.74], [6.49, 3.46, 9.6], [5.64, 8.3, 2.28], [7.97, 12.8, 14.12], [8.88, 7.33, 3.91], [13.91, 4.74, 13.47], [12.01, 6.26, 1.83]], "Te": [[8.46, 13.29, 2.01], [6.73, 1.64, 5.93], [5.24, 9.59, 9.88], [9.18, 9.36, 0.87], [5.46, 0.74, 12.04], [12.58, 1.94, 11.0], [4.99, 13.89, 4.55], [8.26, 3.79, 11.37], [8.08, 12.32, 10.65], [11.34, 14.34, 11.94], [1.4, 8.46, 7.55], [3.92, 11.83, 2.8], [6.08, 7.07, 13.0], [2.42, 5.91, 1.22], [5.91, 14.13, 9.6], [5.86, 9.75, 12.54], [8.03, 1.27, 12.66], [11.77, 12.74, 8.38], [1.52, 7.71, 14.02], [14.22, 10.52, 6.48], [9.6, 9.22, 7.84], [3.18, 6.96, 11.97], [9.25, 6.83, 9.33], [3.14, 10.28, 4.91], [10.57, 11.85, 6.07], [9.0, 14.25, 5.57]]}}, "density": {"method": "The volume that VASP's r²SCAN+rVV10 gave after the learned potential's quench.", "known_error": "It was about 4% under the measured density in 32 chalcogenide glasses and films.", "g_per_cm3": 4.2}, "thermal_conductivity": {"method": "Calculated by the harmonic theory of Allen and Feldman, in r²SCAN+rVV10 without spin, by our plane-wave PAW DFT code. That relaxed the cell's atoms again at its volume, to 0.003 eV/Å, and found its force constants by perturbation theory, at 300 eV and Γ. They were interpolated to 4×4×4 wavevectors, with the long-ranged forces of the Born charges. A mode's diffusivity sums its couplings to the others by the heat flux, and we gave that sum's delta function a Gaussian's standard deviation of 0.43 meV, which is four spacings of the lower half of the modes. The modes have Bose–Einstein statistics, and the structure is frozen at every temperature. Anharmonicity, the long free paths of sound waves, any electrons' heat and a film's interfaces are left out.", "known_error": "It usually reads low, and it failed its check on changes. For about 35 chalcogenide glasses and films at room temperature, it gave a median of about 0.75 of the measured value, and 0.6 to 1.15 for eight in ten. Most bulk selenides read about 0.7, as did Ge₂Sb₂Te₅, the best-measured film, while one laboratory's films and two Te-rich glasses mostly read high. It followed the changes among bulk Ge–Ga–Se glasses, but among like tellurides it did worse than assuming none. Other temperatures are unchecked, and many such glasses soften or crystallise below 600 K.", "at_300_k_w_per_m_k": 0.12, "along_x_y_and_z_at_300_k_w_per_m_k": [0.118, 0.139, 0.102], "by_temperature_w_per_m_k": {"100 K": 0.108, "150 K": 0.115, "200 K": 0.117, "250 K": 0.119, "300 K": 0.12, "400 K": 0.12, "500 K": 0.121, "600 K": 0.121}}, "dielectric_response": {"method": "Perturbation theory in r²SCAN+rVV10 by our DFT code, on one shifted k-point, with the ions' part from the harmonic modes at Γ. One soft mode can dominate that part in a cell.", "known_error": "These weren't checked against measurements, and defect levels in a quenched cell's gap can inflate them. In 99 chalcogenide cells the electronic constant was a median 6% above that of a method in VASP, and the static one 9%.", "electronic_dielectric_constant": 7.61, "static_dielectric_constant": 11.9, "mean_born_charges_e": {"Ge": 2.48, "S": -1.54, "Se": -1.25, "Te": -0.08}}, "run_times": ["r²SCAN+rVV10 relaxation, perturbation theory with a field and Allen–Feldman sums in our DFT code (100 atoms): 981 s on 16 vCPUs (AMD EPYC)."]}